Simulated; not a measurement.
{"formula": "ScAgGe", "space_group": "P-62m", "property": "orbital make-up of the electronic states", "method": {"name": "r²SCAN, with Löwdin's projections of the states", "program": "our DFT code", "known_error": "In our tests on 61 crystals, our DFT code and VASP agreed within 0.05 eV on a centre and 1 point on a share nine times in ten, but another choice of orbitals often changes a share by 10 to 60% of itself, and typically moves a centre by 0.1 eV, or by 0.3 for an early metal's d and 0.7 for a metal's p."}, "notes": ["Our DFT code projects the states on free atoms' orbitals, made orthogonal by Löwdin's method, and our own script averages over energy, so counts and shares are approximate.", "A shell's centre is the mean energy of the middle 80% of its filled states, over all its element's atoms, and its marks are the means around their 10% and 90% points. Its count includes its share of the bonds, so a formally empty shell has one too.", "Energies are from the Fermi level, and states are counted down to −12 eV, or −17 for Sc 3d, Ge 4s and Ge 4p. A shell may have gaps between its marks, so its centre is a mean and needn't be a level. Weight in a distant band can pull a mark far out, and the centre too.", "Densities of states are of both spins, and are converged to about 5%, except beside narrow peaks and in dips. Those at the Fermi level are averaged over about 0.1 eV, so beside a steep edge they take in its tail.", "The rest of the states lies in shells that aren't named, such as most elements' outer s, or in no orbital, as between the atoms. Most metals' empty p shells aren't projected on, so their neighbours' counts and shares take in part of that weight.", "The d shell of Sc is wide enough to take in part of the neighbours' states, so its weight in the filled states and at the Fermi level can be too high."], "structure": {"cell": {"a": 6.886, "c": 4.027}, "sites": [["Sc", "3f", 0.4162, 0, 0], ["Ag", "3g", 0.746, 0, 0.5], ["Ge", "1a", 0, 0, 0], ["Ge", "2d", "1/3", "2/3", 0.5]], "relaxed_in": "r²SCAN", "starting_structure": "a calculated one from the Materials Project"}, "values": {"filled_shells": {"Sc 3d": {"electrons_per_atom": 1.8, "centre_eV": -2.2, "lower_mark_eV": -6.6, "upper_mark_eV": -0.6}, "Ag 4d": {"electrons_per_atom": 9.7, "centre_eV": -5.64, "lower_mark_eV": -6.4, "upper_mark_eV": -4.3}, "Ge 4s": {"electrons_per_atom": 1.5, "centre_eV": -9.16, "lower_mark_eV": -10.3, "upper_mark_eV": -4.0}, "Ge 4p": {"electrons_per_atom": 3.5, "centre_eV": -2.96, "lower_mark_eV": -6.2, "upper_mark_eV": -1.0}}, "states_at_the_fermi_level_per_eV_per_atom": 0.15, "mean_states_per_eV_per_atom_in_ranges_from_the_fermi_level": {"−1.5 to 0 eV": 0.42, "−0.3 to 0 eV": 0.14, "0 to 0.3 eV": 0.17, "0 to 1.5 eV": 0.66}, "shares_at_the_fermi_level_percent": {"Sc 3d": 74, "Ge 4p": 15, "Ag 4d": 4, "the rest": 7}, "states_at_the_fermi_level_per_eV_per_atom_of_its_element": {"Sc 3d": 0.33, "Ag 4d": 0.016, "Ge 4s": 0.002, "Ge 4p": 0.066}}, "ground_state": {"method": "r²SCAN", "program": "our DFT code", "energy_above_hull_meV_per_atom": 0, "magnetic_order": "none"}, "notes_on_the_results": {"notes": ["Within 1.5 eV of the Fermi level the density of states, per eV and atom and averaged over about 0.1 eV, is highest (1.16) at +1.05 eV. Within 1.5 eV of the Fermi level it is lowest (0.13) at −0.05 eV."]}, "run_times": {"this_property": ["Our DFT code, r²SCAN single point with density of states (9 atoms, 324 k-points, 1,936-point k-mesh for the density of states): 89 s on 4 vCPUs (AMD EPYC)."]}}